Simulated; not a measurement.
{"formula": "C12H16Br4CuN2", "space_group": "P-1", "property": "magnetic ground state among collinear orders", "method": {"name": "r²SCAN+rVV10", "program": "dft", "known_error": "On insulators without a U in our tests, it told rightly whether a magnet has a net moment or is an antiferromagnet in 124 of 135, missed measured ordered moments by 0.4 μB on average, and gave an order to 9 of 22 that really have none. Its competing phases and elements may have used any of our builds. Put on one zero, their energies agreed within 0.13 meV per atom in nine of ten, but about one magnetic run in fifty ended in another state."}, "notes": ["The moments are spins alone, and a site's is that within a sphere whose radius is about 0.4 of its atom's shortest bond.", "A label such as Br1 counts that element's sites, in the structure's order.", "r²SCAN binds monovalent Cu in halides too weakly against divalent Cu and the metal, by 0.3 to 0.5 eV for each Cu atom in our tests against measurement. So it makes the real CuCl, CuBr and CuI unstable, and halides with less Cu too stable.", "Without a U, the gap in r²SCAN+rVV10 of a compound with moments on an open d shell can be several times too narrow."], "caution": "Some of these results are doubtful; see the notes after them.", "structure": {"cell": {"a": 8.043, "b": 9.334, "c": 12.69, "alpha": 98.11, "beta": 92.02, "gamma": 114.48}, "sites": [["N", "2i", 0.1723, 0.278, 0.3992], ["N", "2i", 0.2549, 0.7058, 0.1166], ["H", "2i", 0.0448, 0.0718, 0.2875], ["H", "2i", 0.1322, 0.3406, 0.3516], ["H", "2i", 0.1791, 0.976, 0.0047], ["H", "2i", 0.1328, 0.6627, 0.1495], ["H", "2i", 0.1386, 0.9109, 0.399], ["H", "2i", 0.154, 0.152, -0.0089], ["H", "2i", 0.1866, 0.4892, 0.018], ["H", "2i", 0.3017, 0.0412, 0.6752], ["H", "2i", 0.2704, 0.1476, 0.1093], ["H", "2i", 0.2907, 0.8973, 0.5637], ["H", "2i", 0.3024, 0.4812, 0.5131], ["H", "2i", 0.3717, 0.9524, 0.8651], ["H", "2i", 0.415, 0.3412, 0.6319], ["H", "2i", 0.3289, 0.9253, 0.2123], ["H", "2i", 0.4954, 0.0743, 0.6061], ["H", "2i", 0.4759, 0.5937, 0.9297], ["Cu", "2i", 0.1214, 0.5173, 0.7326], ["C", "2i", 0.1259, 0.1227, 0.3644], ["C", "2i", 0.1802, 0.0373, 0.4267], ["C", "2i", 0.2467, 0.1059, 0.0229], ["C", "2i", 0.2739, 0.3562, 0.4925], ["C", "2i", 0.2863, 0.1134, 0.5249], ["C", "2i", 0.2899, 0.6108, 0.0396], ["C", "2i", 0.3339, 0.2764, 0.5565], ["C", "2i", 0.3452, 0.0245, 0.5954], ["C", "2i", 0.3716, 0.8591, 0.1506], ["C", "2i", 0.422, 0.1707, 0.9737], ["C", "2i", 0.4651, 0.0764, 0.8933], ["C", "2i", 0.4512, 0.6705, 0.9933], ["Br", "2i", 0.0261, 0.7021, 0.8352], ["Br", "2i", 0.1426, 0.2945, 0.8012], ["Br", "2i", 0.1555, 0.6291, 0.3821], ["Br", "2i", 0.4271, 0.6879, 0.7155]], "relaxed_in": "r²SCAN+rVV10", "starting_structure": "a measured one from the Crystallography Open Database"}, "values": {"magnetic_order": "antiferromagnetic", "kind_of_order_is_decided_in_this_method": false, "net_moment_μB_per_formula_unit": 0.0, "site_moments_μB": {"Cu": [0.51, -0.51], "Br1": [0.08, -0.08], "Br2": [0.07, -0.07], "Br3": [0.08, -0.08], "Br4": [0.08, -0.08]}, "list_of_orders": [{"order": "spins opposed in none of the Cu–Cu pairs at 6.07 Å, all at 7.14 Å, all at 8.04 Å and none at 9.33 Å", "energy_meV_per_magnetic_atom": -0.2}, {"order": "spins opposed in none of the Cu–Cu pairs at 6.07 Å, all at 7.14 Å, all at 8.04 Å and all at 9.33 Å", "energy_meV_per_magnetic_atom": -0.2}, {"order": "spins opposed in none of the Cu–Cu pairs at 6.07 Å, all at 7.14 Å, none at 8.04 Å and none at 9.33 Å", "energy_meV_per_magnetic_atom": -0.2}, {"order": "spins opposed in none of the Cu–Cu pairs at 6.07 Å, all at 7.14 Å, none at 8.04 Å and all at 9.33 Å", "energy_meV_per_magnetic_atom": -0.2}, {"order": "spins opposed in all of the Cu–Cu pairs at 6.07 Å, all at 7.14 Å, all at 8.04 Å and none at 9.33 Å", "energy_meV_per_magnetic_atom": -0.1}, {"order": "the ground state's order (spins opposed in all of the Cu–Cu pairs at 6.07 Å, all at 7.14 Å, none at 8.04 Å and none at 9.33 Å)", "energy_meV_per_magnetic_atom": -0.1}, {"order": "parallel spins", "energy_meV_per_magnetic_atom": 0}]}, "ground_state": {"method": "r²SCAN+rVV10", "program": "dft", "energy_above_hull_meV_per_atom": 140}, "notes_on_the_results": {"notes": ["By their coarse meshes of k-points, the list's energies can be several meV off.", "The lowest orders that were compared lie within 1 meV per magnetic atom of each other, so in this method the crystal would order only below about 10 K, if at all, unless other pairs of spins couple more strongly.", "Its volume ends 9% smaller than in the measured structure from which it began. The calculation leaves out thermal and zero-point expansion.", "The magnetic order is undecided, since the lowest states are too close to rank with confidence. One of them has a net moment of 1.0 μB per formula unit, and the values are for another. Spins are opposed in all of the Cu–Cu pairs at 6.07 Å and in all at 7.14 Å. The spins form alternating (001) layers, 5.8 to 6.7 Å apart. With its spins parallel, the net moment is 1.00 μB per formula unit, which counts the spin outside the spheres too.", "This is the lowest state found from 17 collinear starts. The list's distances and energies, per Cu, are from rougher runs with fewer k-points, on the structure relaxed from parallel spins. With the full k-points, and relaxed only where that promised a gain, this state lies 0.1 meV per Cu below parallel spins. Relaxing this order promised next to no gain, so its structure is the one to which the parallel start relaxed. The order that is lowest in the list has no final run to set against this one, so the pattern of the opposed spins is in doubt. In the rougher runs, an opposed order at −0.1 meV per Cu has a gap in r²SCAN+rVV10 that is 0.05 eV wider than parallel spins'. The list leaves out further states, from −0.1 up."]}}